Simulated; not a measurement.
{"formula": "TiNi", "space_group": "Pm-3m", "property": "relaxed structure and ground state", "method": {"name": "PBEsol", "program": "VASP 6.6.1", "in_general": "The crystal is relaxed with density functional theory in VASP, a plane-wave PAW code, using PBEsol, a GGA functional, with spin. DFT starts from a learned potential's guess (PET-MAD or PET-OMat) where that lies near the starting structure, and from the starting structure too where the guess goes far. A few collinear magnetic orders are tried wherever a moment survives, and the relaxation keeps the starting symmetry unless such an order lowers it. All this is at 0 K, for perfectly ordered crystals, without zero-point energy, spin–orbit coupling, a Hubbard U or long-range dispersion forces. VASP gives the energies, forces and stresses, and our own optimiser moves the atoms and the cell, with the stress corrected for the finite cutoff."}, "structure": {"cell": {"a": 2.97}, "sites": [["Ti", "1a", 0, 0, 0], ["Ni", "1b", 0.5, 0.5, 0.5]], "relaxed_in": "PBEsol", "starting_structure": "a calculated one from the Materials Project", "before_relaxation": {"space_group": "Pm-3m", "cell": {"a": 2.988}, "sites": [["Ti", "1a", 0, 0, 0], ["Ni", "1b", 0.5, 0.5, 0.5]]}}, "values": {"volume_Å3_per_atom": 13.1, "density_g_per_cm3": 6.75, "formation_energy_eV_per_atom": -0.362, "band_gap_eV": 0.0, "magnetic_order": "none"}, "notes_on_the_results": {"notes": ["Relaxed TiNi: space group Pm-3m, 2 atoms in the primitive cell, 13.10 Å³ per atom, 6.75 g/cm³", "Neighbours: Ti has 8 Ni at 2.57 Å and 6 Ti at 2.97 Å. Ni has 8 Ti at 2.57 Å and 6 Ni at 2.97 Å.", "Formation energy: −0.362 eV per atom, from ω-Ti (space group P6/mmm; PBEsol puts this form 14 meV per atom lower than hcp Ti) and ferromagnetic fcc Ni (space group Fm-3m).", "Magnetism: no moments. No lower state came from starting with parallel or opposed spins.", "Band gap (PBEsol): none, so it is a metal. The density of states at the Fermi level, averaged over about 0.1 eV, is 1.34 per eV per atom."]}, "run_times": {"this_calculation": ["VASP, PBEsol single point, 8 runs (light settings): from 9 s (2 atoms, 1,458 k-points) to 1.9 min (4 atoms, 1,024 k-points, spin-polarised) on 16 vCPUs (AMD EPYC), summing to 5.1 min.", "The learned potential PET-OMat, finite-difference Hessian to precondition DFT's relaxation, 2 runs (2 atoms): 8 to 9 s each on 4 vCPUs (AMD EPYC).", "VASP, PBEsol relaxation, 2 runs (2 atoms): 21 s (2,048 k-points, 2 steps) and 57 s (4,394 k-points, 3 steps) on 16 vCPUs.", "VASP, PBEsol single point with band energies (2 atoms, 13×13×13 k-mesh, bands at 146 k-points): 16 s on 16 vCPUs (AMD EPYC).", "Together these used 1.8 vCPU-hours."]}}